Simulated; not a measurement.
{"formula": "BaSrTaN3", "space_group": "C2/c", "property": "band gap", "method": {"name": "HSE06, without phonons or spin–orbit coupling, but for the values that name the coupling", "program": "dft", "known_error": "In our tests on 150 semiconductors to which it gave 1 to 4 eV, HSE06 missed the measured gap by 0.3 eV on average, and was up to about 1 eV too narrow in ionic ones."}, "notes": ["The change that spin–orbit coupling makes to the gap is from HSE06 made self-consistent with it.", "Coordinates of k are in the reciprocal axes of the conventional cell."], "structure": {"cell": {"a": 6.156, "b": 12.045, "c": 5.786, "beta": 101.03}, "sites": [["Ba", "4e", 0, 0.2472, 0.25], ["Sr", "4e", 0, 0.5787, 0.25], ["Ta", "4e", 0, 0.9491, 0.25], ["N", "4e", 0, 0.7885, 0.25], ["N", "8f", 0.2099, 0.0374, 0.4932]], "relaxed_in": "r²SCAN", "starting_structure": "a calculated one from the Alexandria database"}, "values": {"band_gap_eV": 2.29, "gap_type": "direct", "valence_top_at": "zone-boundary point k = (0, 1, 0)", "conduction_bottom_at": "zone-boundary point k = (0, 1, 0)", "least_direct_gap_eV": 2.29, "band_gap_with_spin_orbit_eV": 2.28, "least_direct_gap_with_spin_orbit_eV": 2.28}, "ground_state": {"method": "r²SCAN", "program": "dft", "energy_above_hull_meV_per_atom": 56, "band_gap_eV": 1.64, "band_gap_with_spin_orbit_eV": 1.64, "magnetic_order": "none"}, "run_times": {"this_property": ["HSE06 single point with band energies, 2 runs (12 atoms): 13 s (3×3×3 k-mesh, bands at 1 k-point) and 21 s (45 k-points, bands at 4 k-points) on 16 vCPUs (AMD EPYC).", "HSE06+SOC single point with band energies (12 atoms, 3×3×3 k-mesh, bands at 1 k-point): 89 s on 16 vCPUs (AMD EPYC).", "Together these used 33 vCPU-minutes."]}}